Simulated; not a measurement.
{"formula": "ZnVF5", "space_group": "P2_1/c", "property": "magnetic ground state among collinear orders", "method": {"name": "r²SCAN+U (U = 1 eV on V)", "program": "dft", "known_error": "On oxides and halides with a U in our tests, it told rightly whether a magnet has a net moment or is an antiferromagnet in 158 of 184, missed measured ordered moments by 0.3 μB on average, and gave an order to 10 of 11 that really have none. Its competing phases and elements may have used any of our builds. Put on one zero, their energies agreed within 0.13 meV per atom in nine of ten, but about one magnetic run in fifty ended in another state."}, "notes": ["The moments are spins alone, and a site's is that within a sphere whose radius is about 0.4 of its atom's shortest bond.", "In our tests on five chlorides and bromides, the gap in r²SCAN with a U was up to 1.5 eV too narrow. We have tested no fluoride, whose gap may be several eV too narrow."], "caution": "Some of these results are doubtful; see the notes after them.", "values": {"magnetic_order": "ferromagnetic", "kind_of_order_is_decided_in_this_method": false, "net_moment_μB_per_formula_unit": 2.0, "magnetisation_T": 0.27, "site_moments_μB": {"V": 1.51}, "list_of_orders": [{"order": "parallel spins", "energy_meV_per_magnetic_atom": 0}, {"order": "spins opposed in half of the V–V pairs at 3.74 Å, none at 5.02 Å and half at 5.18 Å", "energy_meV_per_magnetic_atom": 0.1}, {"order": "spins opposed in all of the V–V pairs at 3.74 Å, all at 5.02 Å and none at 5.18 Å", "energy_meV_per_magnetic_atom": 0.1}, {"order": "spins opposed in none of the V–V pairs at 3.74 Å, none at 5.02 Å and half at 5.18 Å", "energy_meV_per_magnetic_atom": 0.2}]}, "structure": {"cell": {"a": 5.02, "b": 9.695, "c": 7.467, "beta": 109.71}, "sites": [["Zn", "4e", 0.0292, 0.0125, 0.2351], ["V", "4e", 0.3937, 0.2425, 0.6231], ["F", "4e", 0.0824, 0.1186, 0.598], ["F", "4e", 0.1489, 0.1078, 1.0066], ["F", "4e", 0.2791, 0.6441, 0.3371], ["F", "4e", 0.3702, 0.5939, 0.7614], ["F", "4e", 0.35, 0.1749, 0.3604]], "relaxed_in": "r²SCAN+U (U = 1 eV on V)", "starting_structure": "a calculated one from the Materials Project"}, "ground_state": {"method": "r²SCAN+U", "program": "dft", "energy_above_hull_meV_per_atom": 43}, "notes_on_the_results": {"notes": ["By their coarse meshes of k-points, the list's energies can be several meV off.", "The lowest orders that were compared lie within 1 meV per magnetic atom of each other, so in this method the crystal would order only below about 10 K, if at all, unless other pairs of spins couple more strongly.", "Another structure of this formula, one from the Materials Project in space group C2/c, lies 7 meV per atom below the crystal.", "The magnetic order is undecided, since the lowest states are too close to rank with confidence. One of them has opposed spins and no net moment, and the values are for another.", "This is the lowest state found from 15 collinear starts. The list's distances and energies, per V, are from rougher runs with fewer k-points, on the structure relaxed from parallel spins. The gap depends on the order: in r²SCAN+U and on the same k-points, another state, with opposed spins and no net moment, has a gap that is 0.07 eV wider. In the rougher runs, an opposed order at +0.1 meV per V has a gap in r²SCAN+U that is 0.17 eV wider than parallel spins'. The list leaves out further states, from +0.2 up.", "The electrons with a U may settle in several states, and this is the lowest that a search found in this cell."]}}